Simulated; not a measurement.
{"formula": "BaWO4", "space_group": "I4_1/a", "property": "an insulator's gap by self-consistent GW, the same whatever the starting functional", "method": {"name": "QSGW, starting from the crystal as relaxed in r²SCAN", "program": "VASP 6.6.1; our DFT code", "as_run": ["QSGW, by VASP on top of our DFT code's G₀W₀, on the structure that r²SCAN relaxed in our DFT code, without spin–orbit coupling or phonons. Starting from HSE06, the levels and orbitals are iterated in both G and the screening."], "by_quantity": ["band gap, least direct gap: QSGW"], "in_general": "Quasiparticle self-consistent GW iterates the levels and orbitals until they reproduce themselves, so it doesn't depend on the starting functional. Its screening lacks the attraction between electrons and holes and is too weak, so its gaps were 0.55 eV wider than measured ones on average over 154 crystals (Großmann and colleagues, 2025). Spin–orbit coupling and phonons, which both narrow gaps, are left out. Our DFT code calculates the first step and VASP the further cycles. Our own scripts extrapolate the first step in plane waves and k-points, add the cycles' change, corrected for their coarse mesh, and interpolate onto denser bands."}, "notes": ["QSGW, by VASP on top of our DFT code's G₀W₀, on the structure that r²SCAN relaxed in our DFT code, without spin–orbit coupling or phonons. Starting from HSE06, the levels and orbitals are iterated in both G and the screening.", "Spin–orbit coupling on W can narrow the gap by tenths of an eV or more where its p or d states form a band edge, above all a degenerate one."], "values": {"band_gap_by_QSGW_in_eV": 8.56, "least_direct_gap_by_QSGW_in_eV": 8.64}, "structure": {"origin_choice": 2, "cell": {"a": 5.644, "c": 12.687}, "sites": [["Ba", "4a", 0, 0.25, 0.125], ["W", "4b", 0, 0.25, 0.625], ["O", "16f", 0.125, 0.0196, 0.7036]], "relaxed_in": "r²SCAN", "starting_structure": "a calculated one from the Materials Project"}, "notes_on_the_results": {"notes": ["Band gap by QSGW: 8.56 eV, indirect, from Γ to the zone-boundary point k = (0, 0, 1). The least direct gap is 8.64 eV, at Γ. Other k-points, in another valley or along a flat band, lie so near an edge in energy that whether the gap is direct is too close to tell. Here k is in the reciprocal axes of the conventional cell.", "Between the two edge states HSE06 gives a gap of 6.34 eV, one step of GW from it gives 7.69 and QSGW gives 8.56."], "on_the_method": {"caveats": ["The numerical error is about ±0.11 eV, its largest part from the first step's extrapolations."], "uncertainty_of_the_calculation": {"band gap": "0.11 eV"}}}, "run_times": {"this_calculation": ["Our DFT code, G₀W₀@HSE06 quasiparticle energies with their ground state (12 atoms, 16 k-points, 507 bands, 100 eV screening cutoff): 14 min on 4 vCPUs (Intel Xeon).", "Our DFT code, G₀W₀@HSE06 quasiparticle energies with their ground state (12 atoms, 32 k-points, 507 bands, 100 eV screening cutoff): 4.2 min on 16 vCPUs (AMD EPYC).", "Our DFT code, G₀W₀@r²SCAN quasiparticle energies with their ground state, 3 runs (12 atoms, 4 k-points): from 90 s (507 bands, 100 eV screening cutoff) to 14 min (1,034 bands, 165 eV screening cutoff) on 4 vCPUs (Intel Xeon), summing to 20 min.", "Our DFT code, G₀W₀@r²SCAN quasiparticle energies with their ground state (12 atoms, 4 k-points, 1,986 bands, 260 eV screening cutoff): 5.5 min on 16 vCPUs (AMD EPYC)."]}}